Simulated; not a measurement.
{"formula": "LaY6Sc", "space_group": "P4/mmm", "property": "orbital make-up of the electronic states", "method": {"name": "r²SCAN, with Löwdin's projections of the states", "program": "our DFT code", "known_error": "In our tests on 61 crystals, our DFT code and VASP agreed within 0.05 eV on a centre and 1 point on a share nine times in ten, but another choice of orbitals often changes a share by 10 to 60% of itself, and typically moves a centre by 0.1 eV, or by 0.3 for an early metal's d and 0.7 for a metal's p."}, "notes": ["Our DFT code projects the states on free atoms' orbitals, made orthogonal by Löwdin's method, and our own script averages over energy, so counts and shares are approximate.", "A shell's centre is the mean energy of the middle 80% of its filled states, over all its element's atoms, and its marks are the means around their 10% and 90% points. Its count includes its share of the bonds, so a formally empty shell has one too.", "Energies are from the Fermi level, and states are counted down to −12 eV, or −17 for La 5d, Y 4d and Sc 3d. A shell may have gaps between its marks, so its centre is a mean and needn't be a level. Weight in a distant band can pull a mark far out, and the centre too.", "Densities of states are of both spins, and are converged to about 5%, except beside narrow peaks and in dips. Those at the Fermi level are averaged over about 0.1 eV, so beside a steep edge they take in its tail.", "The rest of the states lies in shells that aren't named, such as most elements' outer s, or in no orbital, as between the atoms. Most metals' empty p shells aren't projected on, so their neighbours' counts and shares take in part of that weight.", "The d shells of La, Y and Sc are wide enough to take in part of the neighbours' states, so their weight in the filled states and at the Fermi level can be too high.", "The f shell of La is empty in the free atom, so its count is mixed in from other states, and its weight in the filled states and at the Fermi level depends much on the projection.", "The remaining notes are on the crystal's structure and ground state.", "r²SCAN can give a metal moments that are too large, or that the real one lacks, and can choose the wrong order."], "values": {"filled_shells": {"La 5d": {"electrons_per_atom": 2.6, "centre_eV": -0.98, "lower_mark_eV": -2.1, "upper_mark_eV": -0.3}, "La 4f": {"electrons_per_atom": 0.1, "centre_eV": -0.55, "lower_mark_eV": -1.3, "upper_mark_eV": -0.1}, "Y 4d": {"electrons_per_atom": 2.0, "centre_eV": -0.9, "lower_mark_eV": -2.0, "upper_mark_eV": -0.2}, "Sc 3d": {"electrons_per_atom": 1.6, "centre_eV": -0.74, "lower_mark_eV": -1.7, "upper_mark_eV": -0.1}}, "states_at_the_fermi_level_per_eV_per_atom": 1.09, "mean_states_per_eV_per_atom_in_ranges_from_the_fermi_level": {"−1.5 to 0 eV": 1.27, "−0.3 to 0 eV": 1.2, "0 to 0.3 eV": 0.96, "0 to 1.5 eV": 1.52}, "shares_at_the_fermi_level_percent": {"Y 4d": 63, "Sc 3d": 13, "La 5d": 7, "La 4f": 1, "the rest": 16}, "states_at_the_fermi_level_per_eV_per_atom_of_its_element": {"La 5d": 0.62, "La 4f": 0.1, "Y 4d": 0.91, "Sc 3d": 1.16}}, "structure": {"cell": {"a": 5.229, "c": 9.687}, "sites": [["La", "1a", 0, 0, 0], ["Y", "1c", 0.5, 0.5, 0], ["Y", "1d", 0.5, 0.5, 0.5], ["Y", "4i", 0, 0.5, 0.2556], ["Sc", "1b", 0, 0, 0.5]], "relaxed_in": "r²SCAN", "starting_structure": "a calculated one from the Alexandria database"}, "ground_state": {"method": "r²SCAN", "program": "our DFT code", "energy_above_hull_meV_per_atom": 66, "magnetic_order": "antiferromagnetic"}, "notes_on_the_results": {"notes": ["Within 1.5 eV of the Fermi level the density of states, per eV and atom and averaged over about 0.1 eV, is highest (2.14) at +1.35 eV. Within 1.5 eV of the Fermi level it is lowest (0.84) at −1.45 eV."]}, "run_times": {"this_property": ["Our DFT code, r²SCAN single point with density of states, 2 runs (16 atoms, 147 k-points, 676-point k-mesh for the density of states, spin-polarised): 63 s to 1.8 min each on 16 vCPUs (AMD EPYC)."]}}